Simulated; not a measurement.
{"formula": "AgSbH2F8", "space_group": "P-1", "property": "Mössbauer parameters", "of": {"nucleus": "121Sb"}, "method": {"name": "r²SCAN+rVV10", "program": "dft", "known_error": "In our tests its isomer shifts missed 16 measured ones by 0.5 mm/s on average, and its quadrupole couplings missed 83 measured ones of various elements, three of them Sb's, by 10% in the median."}, "notes": ["The parameters are for atoms at rest. Velocities are for the γ ray of 37.13 keV. The coupling is eQVzz, for the ground level's tabulated quadrupole moment Q of −543 mb (Stone, IAEA, INDC(NDS)-0833, 2021).", "The isomer shift is against InSb, from the density at the nucleus by a straight line that is fitted to the measured shifts of 16 sites. In our tests that line put InSb itself at +0.47 mm/s, and not at zero. How well it ranks similar crystals hasn't been tested.", "Spin–orbit coupling is left out, which can move the gradients at and beside Sb. In our tests it moved some heavy elements' by next to nothing, and Bi's in Bi₂Se₃ by over half.", "Where the asymmetry is near 1, the signs and Vzz's axis say little.", "The remaining notes are on the crystal's structure and ground state.", "r²SCAN+rVV10 puts Cu's and Ag's filled d levels too high, so such a compound's gap is typically 1 to 2 eV too narrow, and can close."], "structure": {"cell": {"a": 4.707, "b": 4.752, "c": 7.098, "alpha": 90.98, "beta": 94.48, "gamma": 108.4}, "sites": [["Ag", "1a", 0, 0, 0], ["Sb", "1b", 0, 0, 0.5], ["H", "2i", 0.3255, 0.5833, 0.8235], ["F", "2i", 0.2157, 0.2269, 0.3085], ["F", "2i", 0.2475, 0.7595, 0.5079], ["F", "2i", 0.2527, 0.2499, 0.7027], ["F", "2i", 0.335, 0.6992, 0.9348]], "relaxed_in": "r²SCAN+rVV10", "starting_structure": "a calculated one from the Alexandria database"}, "values": {"sites": {"Sb": {"isomer_shift_mm_per_s": 9.9, "quadrupole_coupling_mm_per_s": 3.46, "Vzz_1e21_V_per_m2": -7.89, "asymmetry": 0.96, "Vzz_axis": "towards a neighbouring F"}}}, "ground_state": {"method": "r²SCAN+rVV10", "program": "dft", "energy_above_hull_meV_per_atom": 40, "magnetic_order": "none"}, "notes_on_the_results": {"notes": ["By Löwdin's projections, Sb's valence shell holds 0.88 s and 1.47 p electrons, of which the p orbital along the axis of Vzz holds 0.49 electrons, and the two across it 0.49 each on average. These counts move charge from anions to cations, so they compare only between sites with like neighbours, and to about 0.03 electron. In our tests an imbalance of under 0.2 electron followed the gradient poorly. In a few test crystals an s electron was worth about −19 mm/s of shift, and a p electron +1."]}, "run_times": {"this_property": ["r²SCAN+rVV10 single point with electric field gradients (12 atoms, 280 k-points): 5 s on 16 vCPUs (AMD EPYC).", "r²SCAN+rVV10 single point (12 atoms, 280 k-points): 18 s on 16 vCPUs (Intel Xeon).", "Together these used 6.1 vCPU-minutes."]}}